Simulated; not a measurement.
{"material": "ZrCu₅ on diamond(111)", "family": "contacts to diamond", "design": {"semiconductor": "diamond", "face": "(111)", "contact": "ZrCu5", "termination": null}, "name": "ZrCu₅ on diamond(111)", "semiconductor": "diamond", "semiconductor_face": "(111)", "contact": "ZrCu5", "contact_structure": "relaxed from COD 1524372", "contact_space_group": "F-43m", "spin": "none, so any magnetic order is left out", "terminating_element": null, "segregated_element": null, "method": "Periodic cells of alternating semiconductor and contact, each with two interfaces and its own orientation of the contact, which takes the strain. The learned potential PET-MAD chose each cell's endings and arrangement. Our DFT code then relaxed all but the semiconductor's middle in r²SCAN (PAW, 480 eV). A barrier joins r²SCAN's Fermi level to the bulk's HSE06 band edges through the electrostatic potential in that middle, with spin–orbit coupling in the valence edge. It and the interface energy are means of the cell's two interfaces. The interface energy is against the bulk semiconductor and the strained contact, whose strain energy is the learned potential's, at the chemical potentials given, which are in the middle of any range that is left free, and against the pure element for any added atoms. That with no reservoir has each cell at the potentials that favour it least, of those that the two crystals allow. A relaxation has settled once its forces are under 0.12 eV/Å and the next step promises under 0.03 eV, or once they are under 0.35 eV/Å and two steps have gained under 0.03 eV.", "check_against_measurements": {"summary": "This method failed its comparison with measurements on such contacts. Against published hole barriers of 38 contacts on bare or terminated diamond, it was 0.62 eV off (root mean square), and 0.31 eV too high on average. The difference between two contacts or terminations was 0.66 eV off, which ties with the 0.67 eV of predicting none. Compounds and interface energies are unchecked. That comparison came before terminated faces were made to keep their order, and a rerun of most of those cases was no better. The calculated gap is 5.30 eV, against a measured 5.47 (as quoted by Baumann and Nemanich, Journal of Applied Physics 83, 2072, 1998). So these values are this method's, and aren't known to be a real contact's.", "properties": {}}, "notes": ["every interface is clean and at 0 K; the search lets the outer 3 to 4 Å of each crystal mix, which for a reactive metal can take up most or all of the contact, as that may be only 11 Å thick", "the search is short and can miss the lowest arrangement, and the barriers have no image lowering or band bending", "the k-mesh is shifted to leave out the zone's centre, so states at a band's very edge aren't sampled; a negative barrier means that the Fermi level lies in the band, and its size is rough", "VASP supplied the band edges' small steps from the k-mesh to the true extrema, and the spin–orbit shift"], "electron_barrier_eV": 4.13, "hole_barrier_eV": 1.17, "hse06_band_gap_eV": 5.3, "interface_energy_J_per_m2": 2.93, "interface_energy_with_no_reservoir_J_per_m2": 3.25, "values_are": "means over the cells", "cells_without_a_result": 0, "barrier_standard_error_eV": 0.1, "barrier_standard_error_is": "from the 0.14 eV by which such a contact's cells usually scatter", "chemical_potentials_against_the_elements_eV": {"C": 0.0, "Zr": -0.41, "Cu": -0.08}, "cells": [{"contact_face": "(111)", "contact_strains_percent": [4.3, 4.3], "area_angstrom2": 22.0, "formula": "C72Cu16Zr6", "electron_barrier_eV": 4.14, "hole_barrier_eV": 1.16, "interface_energy_J_per_m2": 2.89, "rough_electron_barriers_at_the_semiconductors_upper_and_lower_faces_from_the_field_in_its_middle_eV": [4.07, 4.21], "k_mesh": [6, 6, 1], "largest_force_eV_per_angstrom": 0.346, "relaxation_settled": true, "thickest_mixed_layer_angstrom": 0.0, "contact_atoms": 22, "contact_atoms_over_3.6_angstrom_from_the_semiconductors": 16, "structure_from_the_learned_potential": {"lattice_angstrom": [[5.035, 0.0, 0.0], [-2.518, 4.361, 0.0], [-2.477, 0.528, 33.322]], "species": ["Cu", "Cu", "Cu", "Cu", "Zr", "Cu", "Zr", "C", "C", "C", "C", "C", "C", "C", "C", "C", "C", "C", "C", "C", "C", "C", "C", "C", "C", "C", "C", "C", "C", "C", "C", "C", "C", "C", "C", "C", "C", "C", "C", "C", "C", "C", "C", "C", "C", "C", "C", "C", "C", "C", "C", "C", "C", "C", "C", "C", "C", "C", "C", "C", "C", "C", "C", "C", "C", "C", "C", "C", "C", "C", "C", "C", "C", "C", "C", "C", "C", "C", "C", "Zr", "Cu", "Zr", "Cu", "Cu", "Cu", "Cu", "Cu", "Zr", "Cu", "Cu", "Cu", "Cu", "Cu", "Zr"], "cartesian_positions_angstrom": [[1.18, 3.027, -13.075], [3.647, 2.95, -13.16], [2.437, 0.815, -12.868], [5.021, 0.819, -12.259], [1.338, 2.204, -10.405], [3.655, 0.724, -10.466], [-1.199, 3.618, -10.435], [2.528, 2.914, -8.475], [1.261, 0.733, -8.481], [0.016, 2.904, -8.475], [3.776, 0.731, -8.447], [-1.25, 3.635, -8.002], [1.268, 3.64, -7.979], [0.003, 1.453, -7.985], [2.522, 1.458, -7.982], [1.262, 3.625, -6.41], [0.002, 1.45, -6.413], [2.522, 1.45, -6.414], [-1.248, 3.625, -6.418], [2.522, -0.008, -5.911], [-1.254, 2.173, -5.907], [1.262, 2.175, -5.904], [0.005, -0.007, -5.912], [1.257, 2.172, -4.361], [-0.003, 4.356, -4.364], [-1.26, 2.178, -4.364], [2.519, 4.358, -4.364], [1.258, 0.723, -3.851], [-0.0, 2.901, -3.85], [3.776, 0.723, -3.847], [2.514, 2.902, -3.853], [1.259, 0.727, -2.313], [0.0, 2.907, -2.313], [3.777, 0.727, -2.313], [2.518, 2.907, -2.313], [2.518, 1.454, -1.799], [1.259, 3.634, -1.799], [0.0, 1.454, -1.799], [-1.259, 3.634, -1.799], [2.518, 1.454, -0.257], [1.259, 3.634, -0.257], [0.0, 1.454, -0.257], [-1.259, 3.634, -0.257], [-1.259, 2.18, 0.257], [-2.518, 4.361, 0.257], [1.259, 2.18, 0.257], [0.0, 4.361, 0.257], [-1.259, 2.18, 1.799], [-2.518, 4.361, 1.799], [1.259, 2.18, 1.799], [0.0, 4.361, 1.799], [0.0, 2.907, 2.313], [1.259, 0.727, 2.313], [2.518, 2.907, 2.313], [3.777, 0.727, 2.313], [0.0, 2.903, 3.849], [1.26, 0.725, 3.85], [2.516, 2.904, 3.85], [3.776, 0.726, 3.852], [1.26, 3.632, 4.363], [-1.26, 3.631, 4.364], [2.518, 1.452, 4.363], [0.001, 1.45, 4.364], [1.258, 3.633, 5.908], [-1.257, 3.635, 5.912], [0.001, 1.45, 5.911], [2.521, 1.454, 5.911], [2.517, 4.359, 6.412], [1.259, 2.18, 6.411], [3.781, 2.181, 6.414], [0.002, 4.361, 6.415], [1.246, 2.186, 7.989], [3.785, 2.181, 7.992], [2.513, 4.358, 7.998], [-0.006, 4.348, 7.992], [2.517, 2.922, 8.466], [1.238, 0.716, 8.467], [3.786, 0.714, 8.466], [-0.004, 2.905, 8.478], [2.511, 1.451, 10.203], [-0.006, 2.9, 10.523], [2.512, 4.358, 10.568], [-0.008, 4.336, 12.484], [3.781, 2.177, 12.488], [1.238, 2.173, 12.487], [2.508, 4.354, 13.898], [2.511, 1.442, 14.379], [-0.006, 2.902, 14.92], [2.514, 2.922, 16.291], [3.803, 0.7, 16.279], [1.223, 0.698, 16.281], [-0.006, 2.858, 17.787], [2.515, 4.356, 18.268], [2.519, 1.402, 18.585]]}, "structure_relaxed_in_r2scan": {"lattice_angstrom": [[5.035, 0.0, 0.0], [-2.518, 4.361, 0.0], [-2.442, 0.509, 33.302]], "species": ["Cu", "Cu", "Cu", "Cu", "Zr", "Cu", "Zr", "C", "C", "C", "C", "C", "C", "C", "C", "C", "C", "C", "C", "C", "C", "C", "C", "C", "C", "C", "C", "C", "C", "C", "C", "C", "C", "C", "C", "C", "C", "C", "C", "C", "C", "C", "C", "C", "C", "C", "C", "C", "C", "C", "C", "C", "C", "C", "C", "C", "C", "C", "C", "C", "C", "C", "C", "C", "C", "C", "C", "C", "C", "C", "C", "C", "C", "C", "C", "C", "C", "C", "C", "Zr", "Cu", "Zr", "Cu", "Cu", "Cu", "Cu", "Cu", "Zr", "Cu", "Cu", "Cu", "Cu", "Cu", "Zr"], "cartesian_positions_angstrom": [[1.146, 3.019, -13.102], [3.615, 2.97, -13.194], [2.418, 0.818, -12.826], [4.986, 0.809, -12.262], [1.352, 2.208, -10.444], [3.647, 0.714, -10.459], [-1.201, 3.601, -10.444], [2.518, 2.904, -8.48], [1.248, 0.732, -8.495], [0.006, 2.897, -8.495], [3.758, 0.724, -8.446], [-1.26, 3.631, -8.003], [1.253, 3.638, -7.987], [-0.019, 1.446, -7.998], [2.511, 1.448, -7.987], [1.261, 3.634, -6.413], [-0.001, 1.453, -6.421], [2.516, 1.455, -6.418], [-1.254, 3.634, -6.431], [2.522, -0.0, -5.92], [-1.258, 2.179, -5.922], [1.256, 2.182, -5.908], [-0.001, 0.0, -5.92], [1.259, 2.177, -4.358], [-0.001, 4.358, -4.371], [-1.26, 2.18, -4.376], [2.522, 4.357, -4.368], [1.259, 0.723, -3.857], [-0.003, 2.906, -3.856], [3.777, 0.724, -3.858], [2.52, 2.906, -3.856], [1.259, 0.727, -2.313], [0.0, 2.907, -2.313], [3.777, 0.727, -2.313], [2.518, 2.907, -2.313], [2.518, 1.454, -1.799], [1.259, 3.634, -1.799], [0.0, 1.454, -1.799], [-1.259, 3.634, -1.799], [2.518, 1.454, -0.257], [1.259, 3.634, -0.257], [0.0, 1.454, -0.257], [-1.259, 3.634, -0.257], [-1.259, 2.18, 0.257], [-2.518, 4.361, 0.257], [1.259, 2.18, 0.257], [0.0, 4.361, 0.257], [-1.259, 2.18, 1.799], [-2.518, 4.361, 1.799], [1.259, 2.18, 1.799], [0.0, 4.361, 1.799], [0.0, 2.907, 2.313], [1.259, 0.727, 2.313], [2.518, 2.907, 2.313], [3.777, 0.727, 2.313], [-0.003, 2.906, 3.854], [1.258, 0.726, 3.859], [2.519, 2.905, 3.858], [3.775, 0.729, 3.859], [1.258, 3.633, 4.365], [-1.26, 3.634, 4.373], [2.516, 1.453, 4.368], [0.0, 1.453, 4.372], [1.258, 3.633, 5.913], [-1.256, 3.635, 5.919], [0.0, 1.455, 5.919], [2.518, 1.454, 5.92], [2.519, 4.359, 6.419], [1.26, 2.181, 6.426], [3.776, 2.182, 6.426], [0.001, 4.362, 6.426], [1.242, 2.19, 7.998], [3.79, 2.188, 7.995], [2.521, 4.359, 7.974], [-0.0, 4.342, 7.997], [2.515, 2.941, 8.476], [1.228, 0.711, 8.478], [3.809, 0.706, 8.47], [-0.003, 2.906, 8.483], [2.539, 1.448, 10.114], [0.004, 2.906, 10.52], [2.518, 4.365, 10.768], [-0.004, 4.356, 12.478], [3.781, 2.186, 12.48], [1.25, 2.188, 12.482], [2.516, 4.355, 13.936], [2.51, 1.461, 14.37], [-0.006, 2.913, 14.92], [2.511, 2.937, 16.281], [3.8, 0.716, 16.264], [1.222, 0.713, 16.26], [-0.027, 2.848, 17.787], [2.512, 4.388, 18.245], [2.506, 1.419, 18.554]]}}, {"contact_face": "(111)", "contact_strains_percent": [4.3, 4.3], "area_angstrom2": 22.0, "formula": "C72Cu17Zr5", "electron_barrier_eV": 4.13, "hole_barrier_eV": 1.17, "interface_energy_J_per_m2": 2.97, "k_mesh": [6, 6, 1], "largest_force_eV_per_angstrom": 0.32, "relaxation_settled": true, "thickest_mixed_layer_angstrom": 0.0, "contact_atoms": 22, "contact_atoms_over_3.6_angstrom_from_the_semiconductors": 16, "structure_from_the_learned_potential": {"lattice_angstrom": [[5.035, 0.0, 0.0], [-2.518, 4.361, 0.0], [2.804, -1.508, 33.09]], "species": ["Cu", "Cu", "Cu", "Cu", "Cu", "Zr", "Zr", "C", "C", "C", "C", "C", "C", "C", "C", "C", "C", "C", "C", "C", "C", "C", "C", "C", "C", "C", "C", "C", "C", "C", "C", "C", "C", "C", "C", "C", "C", "C", "C", "C", "C", "C", "C", "C", "C", "C", "C", "C", "C", "C", "C", "C", "C", "C", "C", "C", "C", "C", "C", "C", "C", "C", "C", "C", "C", "C", "C", "C", "C", "C", "C", "C", "C", "C", "C", "C", "C", "C", "C", "Cu", "Cu", "Zr", "Cu", "Cu", "Cu", "Cu", "Cu", "Zr", "Cu", "Cu", "Cu", "Cu", "Cu", "Zr"], "cartesian_positions_angstrom": [[-1.395, 3.736, -13.241], [2.355, 1.498, -12.894], [1.088, 3.697, -12.818], [-0.176, 1.541, -12.247], [3.684, 0.66, -10.51], [-1.226, 3.662, -10.456], [1.348, 2.231, -10.313], [0.003, 2.903, -8.468], [1.26, 0.726, -8.473], [2.536, 2.918, -8.461], [3.775, 0.728, -8.458], [-1.248, 3.638, -7.998], [0.001, 1.448, -7.986], [1.263, 3.642, -7.981], [2.52, 1.454, -7.981], [0.004, 1.455, -6.407], [-1.25, 3.636, -6.416], [1.264, 3.634, -6.41], [2.522, 1.459, -6.407], [0.005, 4.362, -5.91], [3.783, 2.181, -5.91], [1.265, 2.183, -5.906], [2.524, 4.36, -5.908], [-1.257, 2.178, -4.363], [1.258, 2.178, -4.36], [0.0, 4.356, -4.36], [5.035, -0.005, -4.362], [1.26, 0.722, -3.85], [-0.0, 2.902, -3.846], [3.777, 0.725, -3.849], [2.521, 2.902, -3.848], [1.259, 0.727, -2.313], [0.0, 2.907, -2.313], [3.777, 0.727, -2.313], [2.518, 2.907, -2.313], [2.518, 1.454, -1.799], [1.259, 3.634, -1.799], [0.0, 1.454, -1.799], [-1.259, 3.634, -1.799], [2.518, 1.454, -0.257], [1.259, 3.634, -0.257], [0.0, 1.454, -0.257], [-1.259, 3.634, -0.257], [-1.259, 2.18, 0.257], [-2.518, 4.361, 0.257], [1.259, 2.18, 0.257], [0.0, 4.361, 0.257], [-1.259, 2.18, 1.799], [-2.518, 4.361, 1.799], [1.259, 2.18, 1.799], [0.0, 4.361, 1.799], [0.0, 2.907, 2.313], [1.259, 0.727, 2.313], [2.518, 2.907, 2.313], [3.777, 0.727, 2.313], [0.001, 2.908, 3.85], [1.259, 0.724, 3.848], [2.519, 2.91, 3.855], [3.778, 0.729, 3.849], [2.516, 1.454, 4.363], [-1.256, 3.636, 4.366], [1.258, 3.637, 4.364], [0.002, 1.455, 4.362], [1.259, 3.638, 5.91], [2.519, 1.453, 5.91], [-1.26, 3.636, 5.911], [0.0, 1.456, 5.907], [-0.0, 4.362, 6.421], [1.259, 2.18, 6.413], [-1.257, 2.181, 6.411], [-0.0, 0.006, 6.413], [1.262, 2.191, 7.99], [3.77, 2.187, 7.987], [2.516, 4.363, 7.988], [-0.002, 4.363, 8.004], [2.518, 2.915, 8.466], [1.249, 0.736, 8.465], [-0.003, 2.9, 8.471], [3.783, 0.735, 8.467], [0.015, 4.337, 10.192], [2.522, 2.903, 10.419], [0.012, 1.445, 10.419], [2.527, 1.42, 12.282], [-1.237, 3.623, 12.288], [1.253, 3.622, 12.293], [0.005, 1.438, 13.691], [0.004, 4.346, 14.208], [2.527, 2.894, 14.641], [3.821, 0.732, 16.082], [1.239, 0.73, 16.103], [0.01, 2.856, 16.1], [2.586, 2.927, 17.556], [-0.016, 1.424, 18.09], [0.058, 4.364, 18.368]]}, "structure_relaxed_in_r2scan": {"lattice_angstrom": [[5.035, 0.0, 0.0], [-2.518, 4.361, 0.0], [2.784, -1.446, 33.06]], "species": ["Cu", "Cu", "Cu", "Cu", "Cu", "Zr", "Zr", "C", "C", "C", "C", "C", "C", "C", "C", "C", "C", "C", "C", "C", "C", "C", "C", "C", "C", "C", "C", "C", "C", "C", "C", "C", "C", "C", "C", "C", "C", "C", "C", "C", "C", "C", "C", "C", "C", "C", "C", "C", "C", "C", "C", "C", "C", "C", "C", "C", "C", "C", "C", "C", "C", "C", "C", "C", "C", "C", "C", "C", "C", "C", "C", "C", "C", "C", "C", "C", "C", "C", "C", "Cu", "Cu", "Zr", "Cu", "Cu", "Cu", "Cu", "Cu", "Zr", "Cu", "Cu", "Cu", "Cu", "Cu", "Zr"], "cartesian_positions_angstrom": [[-1.328, 3.704, -13.318], [2.409, 1.468, -12.814], [1.12, 3.653, -12.796], [-0.123, 1.451, -12.237], [3.671, 0.683, -10.495], [-1.22, 3.674, -10.559], [1.351, 2.24, -10.279], [-0.01, 2.917, -8.487], [1.248, 0.739, -8.48], [2.531, 2.933, -8.464], [3.76, 0.735, -8.458], [-1.259, 3.65, -7.993], [-0.019, 1.46, -7.996], [1.251, 3.653, -7.984], [2.517, 1.466, -7.985], [-0.008, 1.456, -6.419], [-1.261, 3.642, -6.417], [1.257, 3.638, -6.414], [2.513, 1.464, -6.413], [-0.001, 4.368, -5.917], [3.774, 2.183, -5.912], [1.253, 2.184, -5.914], [2.513, 4.366, -5.915], [-1.259, 2.187, -4.361], [1.256, 2.183, -4.363], [-0.005, 4.362, -4.367], [5.038, 0.003, -4.366], [1.26, 0.73, -3.855], [0.001, 2.91, -3.857], [3.773, 0.727, -3.859], [2.514, 2.909, -3.856], [1.259, 0.727, -2.313], [0.0, 2.907, -2.313], [3.777, 0.727, -2.313], [2.518, 2.907, -2.313], [2.518, 1.454, -1.799], [1.259, 3.634, -1.799], [0.0, 1.454, -1.799], [-1.259, 3.634, -1.799], [2.518, 1.454, -0.257], [1.259, 3.634, -0.257], [0.0, 1.454, -0.257], [-1.259, 3.634, -0.257], [-1.259, 2.18, 0.257], [-2.518, 4.361, 0.257], [1.259, 2.18, 0.257], [0.0, 4.361, 0.257], [-1.259, 2.18, 1.799], [-2.518, 4.361, 1.799], [1.259, 2.18, 1.799], [0.0, 4.361, 1.799], [0.0, 2.907, 2.313], [1.259, 0.727, 2.313], [2.518, 2.907, 2.313], [3.777, 0.727, 2.313], [0.0, 2.911, 3.854], [1.26, 0.727, 3.855], [2.516, 2.909, 3.856], [3.774, 0.724, 3.855], [2.517, 1.454, 4.364], [-1.26, 3.635, 4.365], [1.258, 3.634, 4.369], [-0.002, 1.455, 4.363], [1.258, 3.634, 5.92], [2.516, 1.456, 5.915], [-1.258, 3.634, 5.917], [-0.002, 1.454, 5.915], [0.001, 4.364, 6.424], [1.256, 2.18, 6.416], [-1.259, 2.179, 6.419], [-0.001, 0.002, 6.418], [1.261, 2.183, 7.996], [3.77, 2.183, 7.998], [2.518, 4.352, 7.998], [0.002, 4.364, 7.999], [2.515, 2.904, 8.447], [1.255, 0.728, 8.48], [-0.002, 2.906, 8.482], [3.782, 0.729, 8.482], [0.019, 4.347, 10.218], [2.537, 2.898, 10.408], [0.021, 1.443, 10.413], [2.526, 1.428, 12.288], [-1.238, 3.632, 12.291], [1.261, 3.627, 12.286], [0.022, 1.448, 13.688], [0.015, 4.34, 14.201], [2.54, 2.893, 14.654], [3.83, 0.738, 16.052], [1.244, 0.732, 16.095], [0.013, 2.858, 16.09], [2.653, 2.953, 17.556], [-0.033, 1.41, 18.084], [0.082, 4.386, 18.342]]}}], "notes_on_the_results": {"notes": ["the search could add or remove atoms at the chemical potentials given, as if from a reservoir, and the interface energy includes what that gained; had the two crystals been their only source, with pure elements left over, the same cells would give 3.25 J/m², or less if those elements reacted in turn"]}, "run_times": ["structure search with the learned potential PET-MAD, 2 runs (94 atoms): 652 to 823 s each on 16 vCPUs (AMD EPYC).", "r²SCAN relaxation in our DFT code, 2 runs (94 atoms): 167 to 197 s each on 16 vCPUs (AMD EPYC).", "r²SCAN single point in our DFT code (94 atoms): 300 s on 16 vCPUs (Intel Xeon).", "r²SCAN single point in our DFT code (94 atoms): 75 s on 16 vCPUs (AMD EPYC)."]}